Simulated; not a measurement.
{"material": "amorphous HfAl₂O₅", "defect": "Mo in place of Al", "method": "These results are calculated by density functional theory, in the hybrid HSE06 unless a key names another functional. The film is modelled by 6 periodic cells, with no surface, which were chosen from 8 for a low energy and a wide gap. First the learned potential PET-MAD-S 1.6 quenched them from the melt at about 70 K/ps, with springs to keep hot anions from pairing. r²SCAN then aged each by keeping whichever of over 100 local disturbances lowered it, and r²SCAN+rVV10 relaxed it to zero stress. Plain r²SCAN then relaxed its atoms once more. Each site is a random Al atom of a cell. The film only relaxes about the defect, and isn't melted or annealed with it, so an impurity that was there during growth may be bonded otherwise. Our plane-wave PAW DFT code relaxed each charge at fixed volume and spin, first in r²SCAN (500 eV) from distorted starts and from the neighbouring charges' structures, and then in HSE06 (450 eV) from the best of those, at the k-point (¼, ¼, ¼), with Γ too for the band edges. Spin–orbit coupling and zero-point motion are left out. Charged cells have Kumagai and Oba's correction, and vertical levels that of Gake et al., both in our own code, with the film's dielectric constants from perturbation theory in r²SCAN, at Γ in one to three of its cells.", "known_error": "In our tests, mostly on vacancies, H and main-group guests in oxides and nitrides, a site's thermodynamic level in HSE06 moved by 0.05 eV in VASP at the same structures (root mean square), by 0.2 in a cell four times as large, and by 0.2 with 60% more starts, which moved a mean of six sites by 0.1. Most hardly moved, and a few by 1 eV or more. Those starts moved HSE06's vertical levels by 0.4 eV, and formation energies in both HSE06 and r²SCAN by 0.2, apart from two sites in Si₃N₄. Where we compared them, HSE06's gaps of such cells lay from about 1.5 eV under measured ones (SiO₂ and AlN) to about 1 over (Nb₂O₅), so whether a level near an edge is in a real film's gap isn't settled.", "check_against_measurements": "In HSE06, eleven vertical levels in amorphous oxides were 0.9 eV from measured absorption, photoemission and detrapping energies (root mean square), which misses our bar of 0.6, though an absorption also has the attraction that these leave out. The error in a change was 1.2 eV, against 2.1 for predicting none. HSE06's thermodynamic levels in two silicate glasses failed against redox potentials in melts: under 80% of pairs were in order, and changes were worse than predicting none. A melt compensates each charge and these cells don't, and the errors follow the defect's charge, by about 1 eV for each unit.", "definitions": "A level is the Fermi level at which two relaxed charges are equal in energy, whatever barrier lies between them. A vertical level keeps the atoms of its first charge, and has no attraction between electron and hole. Each method's edges are its own highest filled and lowest empty levels of the same cell with nothing added. They can be tail states, and they and the film's own traps can lie on the miscoordinated atoms that a fast quench leaves. U is the level at which a charge gains an electron less that at which it loses one. It is given only at sites where every carrier is on or beside the defect, and the spin on the Mo changes in both steps with no bond between anions made or broken, so its mean needn't be the difference of the mean levels. A carrier counts as spread if under about half of it lies in a sphere of 15 atoms' volume. So small a cell can't hold a shallow, hydrogen-like state. A state with no unpaired electron is spin-restricted. Each method has its own state of each charge, which is the lowest that it found, except that one with a spread carrier has to be 0.7 eV lower to count, and one with a carrier trapped elsewhere 0.5 eV. Charges that weren't tried can be lower, as the film itself can trap further carriers. A bond is any contact within 0.45 Å of the covalent radii's sum that no third atom bridges at over 80°. Formation energies have the Fermi level at the method's own valence edge, and exchange atoms with bcc Mo and fcc Al. They leave out what the glass itself gained, where undoing the defect shows a gain. If the Mo held all the change, its formal valence would be the charge plus 3. An atom's spin or share is that in its Voronoi cell.", "charges_tried": ["+3", "+2", "+1", "0", "−1"], "site": "5 of 6", "place_angstrom": [3.36, 9.65, 9.55], "bonds_of_the_Al_that_was_there_in_r2scan": "O at 1.77, O at 1.78, O at 1.78, O at 1.81 Å", "the_host_cells_atoms_by_number_of_bonds_in_r2scan": {"Al": {"4": 15, "5": 12, "6": 1}, "Hf": {"5": 1, "6": 10, "7": 3}, "O": {"2": 6, "3": 56, "4": 8}}, "structure_before_relaxing_made_from_the_r2scan_host": {"lattice_angstrom": [[10.618, 0.159, -0.004], [0.159, 11.308, 0.23], [-0.005, 0.229, 10.898]], "positions_angstrom": {"Al1": [0.99, 9.96, 5.15], "Al2": [2.52, 11.26, 3.13], "Al3": [4.6, 9.72, 4.42], "Al4": [9.24, 10.96, 9.61], "Al5": [4.25, 2.27, 3.97], "Al6": [3.45, 5.4, 7.94], "Al7": [0.37, 10.29, 1.71], "Al8": [7.95, 9.86, 1.03], "Al9": [1.33, 5.86, 6.26], "Al10": [2.02, 4.98, 10.68], "Al11": [8.77, 0.58, 6.3], "Al12": [4.76, 6.37, 10.6], "Al13": [8.96, 1.45, 0.62], "Al14": [5.3, 5.09, 2.77], "Al15": [1.32, 0.73, 10.4], "Al16": [6.18, 1.04, 2.01], "Al17": [0.28, 8.64, 10.12], "Al18": [4.34, 3.21, 1.13], "Al19": [1.11, 1.17, 5.49], "Al20": [1.08, 3.37, 8.15], "Al21": [9.32, 8.65, 3.55], "Al22": [10.14, 5.83, 8.77], "Al23": [3.46, 7.29, 4.1], "Al24": [6.49, 0.38, 4.96], "Al25": [2.28, 7.64, 0.85], "Al26": [2.99, 8.5, 6.92], "Al27": [2.62, 1.19, 8.22], "Hf28": [7.99, 7.47, 10.2], "Hf29": [9.93, 8.75, 7.07], "Hf30": [6.82, 5.94, 7.63], "Hf31": [9.13, 1.92, 3.62], "Hf32": [6.51, 9.34, 7.4], "Hf33": [1.32, 2.82, 2.35], "Hf34": [6.52, 7.05, 4.59], "Hf35": [5.72, 0.67, 9.84], "Hf36": [5.57, 2.73, 7.17], "Hf37": [8.48, 2.88, 8.6], "Hf38": [5.12, 9.12, 1.51], "Hf39": [1.18, 5.87, 3.1], "Hf40": [9.1, 4.32, 5.71], "Hf41": [8.8, 5.41, 2.33], "O42": [9.84, 7.03, 2.91], "O43": [-0.4, 8.75, 5.03], "O44": [10.76, 5.18, 5.09], "O45": [4.16, 9.29, 8.01], "O46": [4.97, 4.94, 0.99], "O47": [6.89, 5.74, 3.03], "O48": [3.45, 5.52, 9.72], "O49": [10.42, 11.64, 10.9], "O50": [6.49, 10.65, 1.79], "O51": [8.18, 5.79, 0.59], "O52": [8.33, 10.14, 6.82], "O53": [2.52, 7.51, 2.63], "O54": [5.89, 7.5, 6.52], "O55": [1.64, 2.17, 9.41], "O56": [6.76, 1.24, 6.45], "O57": [10.59, 6.75, 7.27], "O58": [5.05, 4.78, 7.62], "O59": [10.23, 1.65, 1.87], "O60": [4.64, 5.96, 4.13], "O61": [2.31, 4.28, 3.22], "O62": [3.49, 8.68, 5.24], "O63": [6.07, 6.77, 9.51], "O64": [2.81, 6.82, 7.22], "O65": [4.97, 3.37, 2.82], "O66": [10.62, 11.42, 5.97], "O67": [7.7, 8.43, 4.06], "O68": [5.77, 10.23, 5.6], "O69": [8.99, 0.97, 8.14], "O70": [7.84, 5.96, 5.76], "O71": [7.95, 7.96, 8.06], "O72": [8.13, 0.37, 4.42], "O73": [9.1, 2.97, 10.39], "O74": [4.14, 7.57, 0.55], "O75": [10.39, 9.83, 8.73], "O76": [0.83, 8.78, 0.91], "O77": [2.26, -0.05, 4.84], "O78": [2.14, 8.4, 9.92], "O79": [8.38, 5.52, 8.87], "O80": [8.55, 3.84, 3.77], "O81": [9.14, 2.3, 5.74], "O82": [1.06, 10.2, 3.36], "O83": [5.16, 8.28, 3.45], "O84": [6.88, 8.38, 0.8], "O85": [0.81, 4.68, 9.48], "O86": [9.29, 9.92, 2.24], "O87": [1.63, 1.9, 6.98], "O88": [1.64, 6.0, 0.91], "O89": [4.33, 1.43, 8.38], "O90": [7.76, 1.75, 1.97], "O91": [5.18, 1.71, 0.68], "O92": [10.57, 4.48, 2.12], "O93": [4.48, 10.43, 10.74], "O94": [1.75, 0.12, 1.15], "O95": [4.0, 10.35, 2.89], "O96": [7.82, 0.41, 10.65], "O97": [10.08, 7.26, 9.83], "O98": [0.55, 2.11, 4.11], "O99": [2.31, 11.07, 9.36], "O100": [10.04, 3.94, 7.63], "O101": [2.12, 4.47, 7.22], "O102": [8.93, 9.39, 10.57], "O103": [7.35, 3.9, 7.08], "O104": [2.63, 3.32, 0.68], "O105": [5.53, 1.03, 3.66], "O106": [4.38, 2.61, 5.63], "O107": [2.01, 6.57, 4.81], "O108": [2.95, 1.66, 2.95], "O109": [6.58, 10.49, 9.0], "O110": [6.56, 2.34, 9.05], "O111": [1.36, 9.09, 6.71], "Mo112": [3.36, 9.65, 9.55]}}, "gap_in_hse06_ev": 5.74, "gap_in_r2scan_ev": 4.64, "levels": [{"charges": "+3/+2", "above_valence_edge_in_hse06_ev": 1.75, "below_conduction_edge_in_hse06_ev": 3.99, "above_valence_edge_in_r2scan_ev": 1.15}, {"charges": "+2/+1", "above_valence_edge_in_hse06_ev": 2.83, "below_conduction_edge_in_hse06_ev": 2.91, "above_valence_edge_in_r2scan_ev": 2.06}, {"charges": "+1/0", "above_valence_edge_in_hse06_ev": 3.82, "below_conduction_edge_in_hse06_ev": 1.92, "above_valence_edge_in_r2scan_ev": 3.07}, {"charges": "0/−1", "above_valence_edge_in_hse06_ev": 4.17, "below_conduction_edge_in_hse06_ev": 1.57, "above_valence_edge_in_r2scan_ev": 3.39}], "vertical_levels": [{"from_charge": "+3", "to_charge": "+2", "above_valence_edge_in_hse06_ev": 3.03, "below_conduction_edge_in_hse06_ev": 2.71}, {"from_charge": "+2", "to_charge": "+3", "above_valence_edge_in_hse06_ev": 0.57, "below_conduction_edge_in_hse06_ev": 5.17}, {"from_charge": "+2", "to_charge": "+1", "above_valence_edge_in_hse06_ev": 4.29, "below_conduction_edge_in_hse06_ev": 1.45}, {"from_charge": "+1", "to_charge": "+2", "above_valence_edge_in_hse06_ev": 1.08, "below_conduction_edge_in_hse06_ev": 4.66}, {"from_charge": "+1", "to_charge": "0", "above_valence_edge_in_hse06_ev": 5.37, "below_conduction_edge_in_hse06_ev": 0.37}, {"from_charge": "0", "to_charge": "+1", "above_valence_edge_in_hse06_ev": 2.24, "below_conduction_edge_in_hse06_ev": 3.5}, {"from_charge": "0", "to_charge": "−1", "above_valence_edge_in_hse06_ev": 5.85, "below_conduction_edge_in_hse06_ev": -0.11, "notes_on_hse06": ["Here it lies within the conduction band."]}, {"from_charge": "−1", "to_charge": "0", "above_valence_edge_in_hse06_ev": 2.6, "below_conduction_edge_in_hse06_ev": 3.14}], "u_by_charge_in_hse06_ev": {"+2": 1.08, "+1": 0.99, "0": 0.35}, "states_in_hse06": [{"charge": "+3", "unpaired_electrons": 0, "lowest_of_the_charges_tried_at_fermi_levels": "below 1.75 eV", "formation_energy_in_r2scan_ev": -0.87, "correction_included_in_hse06_ev": 1.62, "bonds_of_the_added_Mo": "O at 1.71, O at 1.79, O at 1.87, O at 1.90, O at 1.97 Å", "unpaired_electrons_tried_in_either_method": [0], "starts": {"HSE06": 1, "r²SCAN": 9}, "largest_force_ev_per_angstrom": 0.017, "relaxed_positions_of_atoms_that_moved_over_0.15_angstrom": {"Al1": [0.81, 9.97, 5.11], "Al2": [2.53, 11.08, 3.24], "Al3": [4.83, 9.73, 4.45], "Al5": [3.97, 2.47, 3.93], "Al7": [0.21, 10.51, 1.68], "Al13": [8.72, 1.48, 0.66], "Al16": [5.99, 1.05, 2.04], "Al17": [0.08, 8.72, 10.16], "Al21": [9.69, 8.54, 3.35], "Al24": [6.31, 0.61, 5.04], "Al25": [1.59, 7.59, 1.7], "Al26": [2.92, 8.44, 6.72], "Hf33": [1.27, 2.36, 2.18], "Hf34": [6.69, 6.96, 4.43], "Hf38": [5.01, 9.04, 1.58], "Hf39": [1.3, 5.2, 3.36], "Hf41": [8.89, 5.56, 2.48], "O42": [10.8, 7.23, 2.73], "O43": [-0.62, 8.79, 5.02], "O45": [4.07, 9.17, 7.97], "O47": [6.94, 5.48, 3.0], "O49": [10.49, 11.54, 10.78], "O50": [6.33, 10.7, 1.58], "O51": [8.37, 5.86, 0.71], "O53": [3.2, 7.89, 2.41], "O54": [6.07, 7.58, 6.38], "O59": [10.03, 1.24, 1.88], "O60": [4.78, 6.1, 3.93], "O61": [2.5, 3.72, 3.52], "O62": [3.69, 8.62, 5.17], "O67": [8.4, 7.37, 3.42], "O68": [5.74, 10.39, 5.77], "O72": [7.96, 0.45, 4.48], "O74": [4.24, 7.84, -0.11], "O76": [0.88, 8.92, 0.8], "O77": [2.09, -0.15, 4.84], "O78": [1.97, 8.49, 9.54], "O82": [1.0, 10.01, 3.26], "O83": [5.81, 8.59, 3.51], "O88": [1.88, 5.93, 1.21], "O90": [7.59, 1.79, 2.0], "O92": [10.65, 4.26, 2.22], "O93": [4.21, 10.5, 10.91], "O94": [1.66, 0.31, 1.18], "O98": [0.45, 1.91, 3.99], "O105": [5.36, 1.06, 3.67], "O107": [2.13, 6.49, 4.72], "O108": [2.9, 1.45, 2.95], "O109": [6.25, 10.38, 9.07], "O111": [1.31, 8.98, 6.54], "Mo112": [3.44, 9.36, 9.64]}}, {"charge": "+2", "unpaired_electrons": 1, "carriers": "on or beside the defect", "lowest_of_the_charges_tried_at_fermi_levels": "above 1.75 eV and below 2.83 eV", "formation_energy_in_r2scan_ev": 0.28, "correction_included_in_hse06_ev": 0.78, "bonds_of_the_added_Mo": "O at 1.74, O at 1.89, O at 1.91, O at 2.01, O at 2.01 Å", "atoms_with_most_spin": [{"atom": "Mo112", "spin": 0.78}, {"atom": "O45", "spin": 0.11, "from_the_added_atom_angstrom": 1.9, "bonds": "Al at 1.79, Mo at 1.91, Hf at 2.47 Å"}], "unpaired_electrons_tried_in_either_method": [1], "starts": {"HSE06": 1, "r²SCAN": 11}, "largest_force_ev_per_angstrom": 0.019, "relaxed_positions_of_atoms_that_moved_over_0.15_angstrom": {"Al1": [0.81, 9.95, 5.11], "Al2": [2.53, 11.07, 3.25], "Al3": [4.82, 9.71, 4.46], "Al5": [3.96, 2.47, 3.94], "Al7": [0.22, 10.51, 1.67], "Al13": [8.71, 1.48, 0.66], "Al16": [5.99, 1.04, 2.05], "Al17": [0.12, 8.7, 10.13], "Al19": [0.96, 1.12, 5.49], "Al21": [9.68, 8.53, 3.34], "Al24": [6.31, 0.59, 5.03], "Al25": [1.6, 7.59, 1.7], "Hf33": [1.27, 2.35, 2.17], "Hf34": [6.68, 6.95, 4.44], "Hf38": [5.0, 9.02, 1.57], "Hf39": [1.29, 5.19, 3.36], "Hf41": [8.88, 5.56, 2.48], "O42": [10.79, 7.22, 2.71], "O43": [-0.62, 8.79, 5.0], "O47": [6.93, 5.47, 3.01], "O49": [10.5, 11.54, 10.77], "O50": [6.35, 10.69, 1.61], "O51": [8.35, 5.86, 0.72], "O53": [3.16, 7.89, 2.47], "O54": [6.06, 7.56, 6.38], "O59": [10.02, 1.25, 1.87], "O60": [4.77, 6.1, 3.94], "O61": [2.48, 3.71, 3.52], "O62": [3.68, 8.62, 5.2], "O67": [8.39, 7.36, 3.42], "O68": [5.74, 10.38, 5.76], "O72": [7.96, 0.44, 4.47], "O74": [4.26, 7.77, 0.02], "O76": [0.89, 8.92, 0.8], "O77": [2.08, -0.15, 4.85], "O78": [1.93, 8.41, 9.55], "O82": [1.01, 10.03, 3.26], "O83": [5.8, 8.56, 3.52], "O88": [1.88, 5.92, 1.22], "O90": [7.58, 1.8, 2.0], "O92": [10.64, 4.25, 2.22], "O93": [4.24, 10.52, 10.93], "O94": [1.65, 0.32, 1.16], "O98": [0.44, 1.89, 3.99], "O105": [5.36, 1.08, 3.68], "O107": [2.11, 6.47, 4.72], "O108": [2.89, 1.45, 2.95], "O109": [6.34, 10.42, 9.08], "O111": [1.3, 8.96, 6.54], "Mo112": [3.38, 9.36, 9.71]}}, {"charge": "+1", "unpaired_electrons": 2, "carriers": "on or beside the defect", "lowest_of_the_charges_tried_at_fermi_levels": "above 2.83 eV and below 3.82 eV", "formation_energy_in_r2scan_ev": 2.34, "correction_included_in_hse06_ev": 0.3, "bonds_of_the_added_Mo": "O at 1.89, O at 1.89, O at 1.93, O at 2.02, O at 2.21 Å", "atoms_with_most_spin": [{"atom": "Mo112", "spin": 1.58}, {"atom": "O45", "spin": 0.1, "from_the_added_atom_angstrom": 1.9, "bonds": "Al at 1.79, Mo at 1.89, Hf at 2.50 Å"}], "unpaired_electrons_tried_in_either_method": [0, 2], "starts": {"HSE06": 1, "r²SCAN": 16}, "largest_force_ev_per_angstrom": 0.011, "relaxed_positions_of_atoms_that_moved_over_0.15_angstrom": {"Al2": [2.59, 11.26, 2.9], "Al3": [4.1, 10.21, 4.84], "Al7": [0.31, 10.44, 1.74], "Al17": [0.13, 8.67, 10.19], "Al25": [2.14, 7.62, 0.94], "Hf38": [5.18, 9.15, 1.68], "O59": [10.23, 1.31, 1.89], "O60": [4.62, 5.86, 4.28], "O68": [5.63, 10.36, 5.7], "O74": [4.04, 7.75, 0.4], "O77": [2.44, -0.13, 4.98], "O78": [1.98, 8.33, 9.94], "O83": [5.07, 7.96, 3.22], "O93": [4.45, 10.59, 10.93], "O95": [4.04, 10.31, 3.06], "O109": [6.4, 10.46, 9.01], "Mo112": [3.49, 9.43, 9.71]}}, {"charge": "0", "unpaired_electrons": 3, "carriers": "on or beside the defect", "lowest_of_the_charges_tried_at_fermi_levels": "above 3.82 eV and below 4.17 eV", "formation_energy_in_r2scan_ev": 5.41, "bonds_of_the_added_Mo": "O at 2.02, O at 2.03, O at 2.04, O at 2.06, O at 2.19 Å", "atoms_with_most_spin": [{"atom": "Mo112", "spin": 2.35}, {"atom": "O78", "spin": 0.13, "from_the_added_atom_angstrom": 2.1, "bonds": "Al at 1.83, Al at 1.93, Mo at 2.06 Å"}, {"atom": "O45", "spin": 0.13, "from_the_added_atom_angstrom": 2.0, "bonds": "Al at 1.76, Mo at 2.03, Hf at 2.35 Å"}], "unpaired_electrons_tried_in_either_method": [1, 3], "starts": {"HSE06": 1, "r²SCAN": 20}, "largest_force_ev_per_angstrom": 0.042, "relaxed_positions_of_atoms_that_moved_over_0.15_angstrom": {"Al2": [2.58, 11.27, 2.92], "Al3": [4.08, 10.21, 4.86], "Hf38": [5.22, 9.19, 1.71], "O50": [6.61, 10.65, 1.99], "O60": [4.59, 5.9, 4.26], "O68": [5.62, 10.37, 5.69], "O74": [4.1, 7.74, 0.42], "O77": [2.42, -0.12, 5.0], "O78": [1.98, 8.13, 9.84], "O83": [5.07, 8.02, 3.29], "O93": [4.58, 10.72, 11.04], "O95": [4.03, 10.34, 3.09], "Mo112": [3.53, 9.49, 9.84]}}, {"charge": "−1", "unpaired_electrons": 4, "carriers": "on or beside the defect", "lowest_of_the_charges_tried_at_fermi_levels": "above 4.17 eV", "formation_energy_in_r2scan_ev": 8.8, "correction_included_in_hse06_ev": -0.05, "bonds_of_the_added_Mo": "O at 2.06, O at 2.06, O at 2.10, O at 2.20, O at 2.28 Å", "atoms_with_most_spin": [{"atom": "Mo112", "spin": 2.91}, {"atom": "O93", "spin": 0.15, "from_the_added_atom_angstrom": 2.1, "bonds": "Hf at 2.01, Hf at 2.03, Mo at 2.10 Å"}, {"atom": "O78", "spin": 0.15, "from_the_added_atom_angstrom": 2.1, "bonds": "Al at 1.81, Al at 1.90, Mo at 2.06 Å"}, {"atom": "O45", "spin": 0.14, "from_the_added_atom_angstrom": 2.3, "bonds": "Al at 1.77, Hf at 2.15, Mo at 2.28 Å"}], "other_minima": [{"uncorrected_energy_over_this_in_hse06_ev": 0.35, "unpaired_electrons": 2}], "unpaired_electrons_tried_in_either_method": [0, 2, 4], "starts": {"HSE06": 2, "r²SCAN": 19}, "largest_force_ev_per_angstrom": 0.024, "relaxed_positions_of_atoms_that_moved_over_0.15_angstrom": {"O45": [4.32, 9.3, 7.86], "O50": [6.56, 10.58, 2.03], "O74": [4.13, 7.59, 0.4], "O78": [1.89, 8.07, 9.87], "O93": [4.73, 10.75, 10.92], "O110": [6.56, 2.51, 9.03], "Mo112": [3.43, 9.42, 9.95]}}]}